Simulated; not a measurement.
{"formula": "C12H8CuN2O4", "space_group": "Cc", "property": "band gap", "method": {"name": "HSE06, without phonons or spin–orbit coupling", "program": "dft", "known_error": "In our tests on nine magnetic oxides of copper, HSE06's gap was always wider than the measured one, by 1.4 eV on average."}, "notes": ["Excitations within a partly filled d shell can absorb light far below this gap.", "Coordinates of k are in the reciprocal axes of the conventional cell.", "The remaining notes are on the crystal's structure and ground state.", "r²SCAN binds monovalent Cu in oxides too weakly against divalent Cu and the metal, by about 0.1 eV for each Cu atom in our test against measurement. So it makes Cu₂O unstable against CuO and Cu, though the real one is stable.", "r²SCAN+rVV10 can choose the wrong magnetic order, or give one to a crystal that really has none."], "caution": "The crystal's structure or ground state is in some doubt; see the notes after the results.", "values": {"band_gap_eV": 4.0, "gap_type": "indirect", "valence_top_at": "zone-boundary point k = (0, 0, 0.5)", "conduction_bottom_at": "zone-boundary point k = (0.5, 0.5, 0)", "least_direct_gap_eV": 4.06, "least_direct_gap_at": "zone-boundary point k = (0.5, 0.5, 0)", "sizes_of_the_largest_moments_within_atomic_spheres_μB": {"Cu": 0.74}}, "structure": {"cell": {"a": 4.871, "b": 24.579, "c": 11.019, "beta": 96.58}, "sites": [["N", "4a", 0, 0.0554, 0], ["N", "4a", 0.1854, 0.325, 0.2808], ["H", "4a", 0.0488, 0.462, 0.7097], ["H", "4a", 0.1972, 0.4994, 0.9448], ["H", "4a", 0.2291, 0.277, 0.7913], ["H", "4a", 0.2976, 0.2544, 0.0309], ["H", "4a", 0.326, 0.1058, 0.0641], ["H", "4a", 0.387, 0.4281, 0.093], ["H", "4a", 0.404, 0.1922, 0.9019], ["H", "4a", 0.4555, 0.337, 0.1533], ["Cu", "4a", 0.3368, 0.3865, 0.3859], ["C", "4a", 0.2052, 0.2651, 0.1123], ["C", "4a", 0.2339, 0.0226, 0.6633], ["C", "4a", 0.2345, 0.066, 0.0725], ["C", "4a", 0.2926, 0.3109, 0.179], ["C", "4a", 0.3552, 0.0655, 0.7514], ["C", "4a", 0.3577, 0.028, 0.1542], ["C", "4a", 0.3831, 0.4938, 0.5065], ["C", "4a", 0.3912, 0.2526, 0.7589], ["C", "4a", 0.3893, 0.3167, 0.5813], ["C", "4a", 0.4882, 0.2062, 0.8206], ["C", "4a", 0.4915, 0.4667, 0.0875], ["C", "4a", 0.5001, 0.2675, 0.6523], ["O", "4a", 0.0183, 0.1711, 0.9898], ["O", "4a", 0.1093, 0.4413, 0.2912], ["O", "4a", 0.186, 0.3408, 0.6123], ["O", "4a", 0.2056, 0.1036, 0.7779]], "relaxed_in": "r²SCAN+rVV10", "starting_structure": "a measured one from the Crystallography Open Database"}, "ground_state": {"method": "r²SCAN+rVV10", "program": "dft", "energy_above_hull_meV_per_atom": 248, "band_gap_eV": 1.86, "magnetic_order": "antiferromagnetic", "kind_of_order_is_decided_in_this_method": false}, "notes_on_the_results": {"notes": ["The remaining notes are on the crystal's structure and ground state.", "The magnetic order is undecided, since the lowest states are too close to rank with confidence.", "The gap depends on the order: in r²SCAN+rVV10 and on the same k-points, another state, with a net moment of 1.0 μB per formula unit, has a gap that is 0.07 eV narrower."]}, "run_times": {"this_property": ["HSE06 single point with band energies (54 atoms, 15 k-points, bands at 5 k-points, spin-polarised): 83 s on 32 vCPUs (AMD EPYC)."]}}